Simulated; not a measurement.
{"material": "amorphous Ge₃₅As₂₄Se₄₁", "family": "selector and phase-change alloys", "design": {"base": "Se", "second": "Ge", "second_percent": 35, "third": "As", "third_percent": 24, "fourth": null, "fourth_percent": 0}, "nominal_atomic_percent": {"As": 24.0, "Ge": 35.0, "Se": 41.0}, "method": "A learned potential (a NEP) cooled 6 melts of about 100 atoms (starting temperature 1200 K) at 0.7 K/ps, under 0.3 GPa, and another, PET-MAD, annealed them. r²SCAN+rVV10 then relaxed each glass's atoms and volume at 0 K. The melts were cooled under a load, which was chosen to bring six trial glasses near their measured densities. So fast a quench leaves more disorder than a real glass has, and the composition may really crystallise or unmix. VASP then calculated the cells in r²SCAN+rVV10 at one k-point, without spin. A cell counts as relaxed if no force is over 0.15 eV/Å. A learned potential proposes how the ions follow a strain or a field, and directions in which it slides are pinned. That can leave one cell's modulus a fifth too high. The moduli are Voigt's averages, an upper bound. Neighbours are counted within 0.4 Å of the sum of their covalent radii but not across four-membered rings, and their means are over the atoms. The mean bond length averages each kind of bond's median. The formation energy is from the elements' crystals and molecules, whose runs had their own cutoff and k-meshes, with no correction. The electrons' responses are plain r²SCAN's. The spectrum is of independent electrons on a finer mesh, with the empty bands raised by HSE06's shift. Tauc's line is fitted where α is 100,000 to 400,000 per cm. The index is at 1550 nm, from that spectrum alone. The index leaves out the defects' absorption, below the Tauc gap or under 0.25 eV in r²SCAN. A nearly gapless cell's index can be a fifth from the others'.", "check_against_measurements": {"summary": "Against measurements on chalcogenide films and glasses, this method's mean error, and its root-mean-square error in a change, were: density 3% low and 4% (32 cases, and 1 with no value); Young's modulus 14% low and 20% (32 cases); index 7% high and 11% (18 cases); dielectric constant κ 4% high and 24% (8 cases, and 2 with no value); Tauc gap 22% low and 29% (27 cases). Over amorphous materials of all sorts, they were 1% high and 2% for 50 bond lengths, and 1% high and 13% for 53 coordination numbers. Between like materials the Tauc gap did no better than predicting no change. There were too few cases to judge dielectric constant κ. No formation energy or thermal conductivity was compared.", "properties": {"density": {"bar": "met", "least_change_taken_as_resolved": "10%"}, "Young's modulus": {"bar": "missed, with an error in a change of 20%, against a bar of 13% and 44% for predicting no change", "least_change_taken_as_resolved": "22%"}, "refractive index": {"bar": "missed, with an error in a change of 11%, against a bar of 3.5% and 22% for predicting no change", "least_change_taken_as_resolved": "13%"}, "mean bond length": {"bar": "missed, with an error in a change of 2.7% among films, against a bar of 2% and 22% for predicting no change", "least_change_taken_as_resolved": "4%"}, "mean coordination number": {"bar": "missed, with an error in a change of 13% (15% among films), against a bar of 10% and 69% for predicting no change", "least_change_taken_as_resolved": "17%"}}, "failed": {"Tauc gap, between like materials": "an error in a change of 29%, against a bar of 9% and 24% for predicting no change"}}, "remarks": ["Tauc's line is fitted to the cells' mean r²SCAN spectrum of independent electrons, raised by that much, where α is 100,000 to 400,000 cm⁻¹."], "density_g_per_cm3": {"mean": 4.645, "standard_error": 0.027, "cells": 6}, "youngs_modulus_gpa": {"mean": 26.831, "standard_error": 1.092, "cells": 6}, "refractive_index": {"mean": 3.2, "standard_error": 0.021, "cells": 4}, "static_dielectric_constant": {"mean": 14.857, "standard_error": 0.656, "cells": 3}, "tauc_gap_ev": {"mean": 1.145, "standard_error": 0.033, "cells": 4}, "mean_coordination": {"mean": 2.947, "standard_error": 0.007, "cells": 6}, "mean_bond_length_angstrom": {"mean": 2.442, "standard_error": 0.002, "cells": 6}, "formation_energy_ev_per_atom": {"mean": -0.079, "standard_error": 0.001, "cells": 6}, "reuss_lower_bound_on_youngs_modulus_gpa": 24.175, "neighbours": {"As": {"As": {"number": 1.375, "median_distance_angstrom": 2.492}, "Ge": {"number": 1.368, "median_distance_angstrom": 2.484}, "Se": {"number": 0.306, "median_distance_angstrom": 2.422}}, "Ge": {"As": {"number": 0.938, "median_distance_angstrom": 2.484}, "Ge": {"number": 0.457, "median_distance_angstrom": 2.512}, "Se": {"number": 2.362, "median_distance_angstrom": 2.411}}, "Se": {"As": {"number": 0.179, "median_distance_angstrom": 2.422}, "Ge": {"number": 2.016, "median_distance_angstrom": 2.411}}}, "spectrum": {"note": "Near and below the gap it includes the defect states that so fast a quench leaves.", "photon_energy_ev": [0.1, 0.6, 1.1, 1.6, 2.1, 2.6, 3.1, 3.6, 4.1], "epsilon_2": [0.0, 0.0, 0.729, 2.253, 4.795, 7.122, 8.788, 9.906, 10.85]}, "notes_on_the_results": {"remarks": ["Cell 4 gave no ions' response. The learned potential, which proposes the ions' moves, kept sliding into other minima.", "HSE06's highest filled and lowest empty levels at Γ, which may be a defect's, lie 1.15, 1.26, 1.06, 1.09 eV apart in the cells. It puts the six levels on each side of the gap 0.42 eV further apart, on average, than r²SCAN does.", "The cells' own indices are 3.137, 3.228, 3.207, 3.228, and those cells' mean density is 4.608 g/cm³."]}, "run_times": ["melt and quench on a learned NEP in LAMMPS, and an anneal on PET-MAD-S 1.6, 6 runs (100 atoms): 1,101 to 1,367 s each on 4 vCPUs (AMD EPYC).", "r²SCAN+rVV10 relaxation in VASP, 6 runs (100 atoms): 531 to 1,602 s each on 16 vCPUs (AMD EPYC, Intel Xeon).", "r²SCAN response to a field in VASP, 4 runs (100 atoms): 1,903 to 8,130 s each on 16 vCPUs (AMD EPYC).", "r²SCAN+rVV10 force constants in VASP, 3 runs (100 atoms): 589 to 671 s each on 16 vCPUs (AMD EPYC).", "r²SCAN+rVV10 elastic constants in VASP, 6 runs (100 atoms): 697 to 1,219 s each on 16 vCPUs (AMD EPYC, Intel Xeon).", "HSE06 levels in VASP, 4 runs (100 atoms): 166 to 264 s each on 16 vCPUs (AMD EPYC).", "r²SCAN optical spectrum in VASP, 4 runs (100 atoms): 421 to 676 s each on 16 vCPUs (AMD EPYC, Intel Xeon).", "r²SCAN+rVV10 force constants in VASP, with no result: 452 s on 16 vCPUs (AMD EPYC)."]}